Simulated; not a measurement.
{"formula": "Au2O3", "space_group": "Fdd2", "property": "dielectric response", "method": {"name": "r²SCAN perturbation theory, at 0 K", "program": "dft"}, "notes": ["In our tests on crystals that have gaps under 1.5 eV and no Pb or Bi, the electronic permittivity was up to 40% off.", "The indices and the reflectance, at normal incidence, hold well below the gap and above the vibrations, and the polarisability is by Clausius and Mossotti's relation. A single permittivity is a mean over directions, and the single index and the reflectance follow from the mean electronic permittivity. The principal indices are listed lowest first, and the birefringence is their spread.", "Tensors have x along a and y in the plane of a and b, and a Born tensor is that of the atom at its site's listed position, with a row for each direction of the field. An element's sites are numbered in the structure's order.", "The listed frequencies are harmonic, at Γ and transverse, with each degenerate set given once. Stability away from Γ wasn't calculated.", "The static permittivity is for a cell that keeps its shape, so it leaves out any part from a piezoelectric strain.", "The values leave out spin–orbit coupling.", "The remaining notes are on the crystal's structure and ground state.", "In our tests on compounds of Rh, Ir, Pd, Pt or Au with oxygen or a halogen, the gap in r²SCAN was typically 30 to 50% narrower than HSE06's, which may itself be too wide."], "caution": "Some of these results are doubtful; see the notes after them.", "structure": {"cell": {"a": 10.539, "b": 12.871, "c": 3.907}, "sites": [["Au", "16b", 0.1168, 0.2045, 0], ["O", "8a", 0, 0, 0.0648], ["O", "16b", 0.0188, 0.3321, 0.1348]], "relaxed_in": "r²SCAN", "starting_structure": "a measured one from the Crystallography Open Database"}, "values": {"static_permittivity": 9.14, "electronic_permittivity": 7.95, "ionic_permittivity": 1.19, "refractive_index": 2.82, "principal_refractive_indices": [2.378, 2.932, 3.098], "birefringence": 0.72, "reflectance_below_the_gap": 0.227, "electronic_polarisability_Å3_per_formula_unit": 11.0, "static_permittivity_tensor": [[11.2, 0, 0], [0, 10.1, 0], [0, 0, 6.13]], "electronic_permittivity_tensor": [[9.6, 0, 0], [0, 8.59, 0], [0, 0, 5.65]], "born_charges_e": [{"site": "Au", "mean": 2.04, "tensor": [[2.46, -0.69, 0.69], [-0.92, 2.31, 0.92], [0.32, 0.84, 1.33]]}, {"site": "O1", "mean": -1.2, "tensor": [[-1.75, 0.33, 0], [0.35, -0.79, 0], [0, 0, -1.05]]}, {"site": "O2", "mean": -1.44, "tensor": [[-1.59, -0.28, 0.73], [-0.29, -1.92, -0.35], [0.3, -0.38, -0.8]]}], "infrared_active_frequencies_cm-1": [117, 120, 137, 143, 170, 178, 279, 297, 360, 387, 404, 535, 536, 560, 562, 605, 606, 612, 615, 618], "permittivity_that_each_adds": [0.05, 0.01, 0.01, 0.01, 0.0, 0.03, 0.04, 0.04, 0.01, 0.01, 0.0, 0.02, 0.02, 0.17, 0.04, 0.05, 0.0, 0.08, 0.23, 0.36], "other_optical_frequencies_cm-1": [91, 193, 206, 330, 555, 587, 614], "highest_polar_longitudinal_frequency_cm-1": 657}, "ground_state": {"method": "r²SCAN", "program": "dft", "energy_above_hull_meV_per_atom": 0, "magnetic_order": "none"}, "notes_on_the_results": {"notes": ["The k-mesh may be coarse for the vibrations. It wasn't refined further, since a small error in their forces would change the static permittivity by under 4%.", "Of the 1.19 that the ions add to the mean permittivity, 0.36 comes from the vibration at 618 cm⁻¹ (kinetic energy 91% O), 0.23 from that at 615 cm⁻¹ (92% O) and 0.17 from that at 560 cm⁻¹ (97% O). The polar vibrations' mean frequency, weighted by what each adds and taken over inverse squares, is 416 cm⁻¹. That leaves out those under 120 cm⁻¹, which together add only 0.05.", "The lowest optical vibration's kinetic energy is 95% Au, and the highest one's 91% O."], "on_the_method": {"known_error": "In our tests against measurements, in r²SCAN, electronic permittivities over 5, in transition metals' compounds, were typically 16% too high (12 crystals), and static ones under 20 in those compounds were 13% off (10, mostly measured at room temperature)."}}, "run_times": {"this_property": ["r²SCAN DFPT Γ-point phonons, permittivity and Born charges with their ground state (10 atoms, 160 k-points, further k-points of its own for the field's response): 37 s on 16 vCPUs (AMD EPYC)."]}}